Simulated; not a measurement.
{"formula": "Hf2Co", "space_group": "I4/mcm", "property": "magnetic moments under pressure", "method": {"name": "r²SCAN, from cells of slightly less and more volume with the shape and atoms relaxed, at 0 K", "program": "dft", "known_error": "In our tests of r²SCAN on three strongly magnetic metals, the net moment's fall with pressure was within 12% of the measured one in two of them, but three times too small in YFe₂, and in 29 crystals whose d ln m/d ln V was 1 or more, another meta-GGA found no magnetic order in half, and typically differed by a factor of two in the rest."}, "notes": ["The values leave out spin–orbit coupling.", "The remaining notes are on the crystal's structure and ground state.", "r²SCAN puts the magnetic metals Cr, Fe and Co too low in energy beside many of their compounds, so one that has been made can seem unstable, most of all where that element is among its competing phases.", "r²SCAN can give a metal moments that are too large, or that the real one lacks, and can choose the wrong order."], "structure": {"cell": {"a": 6.236, "c": 5.531}, "sites": [["Hf", "8h", 0.1757, 0.6757, 0], ["Co", "4a", 0, 0, 0.25]], "relaxed_in": "r²SCAN", "starting_structure": "a calculated one from the Alexandria database"}, "values": {"log_moment_slope_with_log_volume": 5.37, "hydrostatic_bulk_modulus_GPa": 130}, "ground_state": {"method": "r²SCAN", "program": "dft", "energy_above_hull_meV_per_atom": 63, "magnetic_order": "antiferromagnetic"}, "notes_on_the_results": {"notes": ["With 2% less and more volume (steps of 0.02 in ln V), and the shape and atoms relaxed, in the same magnetic order, the pressure changes by +2.70 and −2.49 GPa, which is a bulk modulus of 130 GPa. Each 1% of volume changes a by 0.30% and c by 0.41%.", "The integral of the spin density's size, which is 0.37 μB per atom, changes by −10.85% when squeezed and by +10.63% when stretched, so d ln m/d ln V is 5.37."]}, "run_times": {"this_property": ["r²SCAN relaxation in a fixed cell, 6 runs (12 atoms, 384 k-points, spin-polarised): from 65 s (1 step) to 2.9 min (3 steps) on 16 vCPUs (Intel Xeon), summing to 11 min."]}}